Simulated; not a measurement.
{"formula": "Mg3(BO3)(OH)3", "space_group": "P6_3/m", "property": "spin–orbit splittings at the band edges", "method": {"name": "r²SCAN with spin–orbit coupling", "program": "dft", "known_error": "In our tests on 11 semiconductors with no atom heavier than tellurium, r²SCAN's split-off energies were typically 5% under the measured ones (in Carrier and Wei, arXiv:cond-mat/0403409), while its gaps are usually too narrow, and its spin splittings have had only one test against measurement (Sakano et al., arXiv:1205.3005)."}, "notes": ["The bands, and so the gap, were made self-consistent with spin–orbit coupling, with no atom moved.", "The crystal has an inversion, which with time reversal keeps every level twofold, so no band's spins are split.", "Coordinates of k are in the reciprocal axes of the conventional cell.", "The remaining notes are on the crystal's structure and ground state.", "The gap in r²SCAN is typically 20 to 30% too narrow, by our tests."], "values": {"r²SCAN_gap_without_the_coupling_eV": 4.1, "r²SCAN_gap_with_the_coupling_eV": 4.1, "valence_top_at": "near k = (0.17, 0.17, 0.22)", "conduction_bottom_at": "Γ", "valence_spin_splitting_meV": 0, "valence_spin_splitting_coefficient_α_eV_Å": 0, "conduction_spin_splitting_meV": 0, "conduction_spin_splitting_coefficient_α_eV_Å": 0}, "structure": {"cell": {"a": 9.013, "c": 3.15}, "sites": [["Mg", "6h", 0.3767, 0.0336, 0.25], ["H", "6h", 0.1712, 0.1667, 0.25], ["B", "2c", "1/3", "2/3", 0.25], ["O", "6h", 0.1572, 0.6013, 0.25], ["O", "6h", 0.292, 0.2064, 0.25]], "relaxed_in": "r²SCAN", "starting_structure": "a calculated one from the Materials Project"}, "ground_state": {"method": "r²SCAN", "program": "dft", "energy_above_hull_meV_per_atom": 11, "magnetic_order": "none"}, "notes_on_the_results": {"notes": ["Without the coupling, neither edge is a threefold level that lies clear of the other bands, so no split-off energy is given."]}, "run_times": {"this_property": ["r²SCAN+SOC single point with band energies (26 atoms, 63 k-points, with a search for the band edges over many further k-points): 11 s on 16 vCPUs (AMD EPYC)."]}}